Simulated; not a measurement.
{"formula": "Sb16Te3", "space_group": "R-3m", "property": "orbital make-up of the electronic states", "method": {"name": "r²SCAN+rVV10, with Löwdin's projections of the states", "program": "our DFT code", "known_error": "In our tests on 61 crystals, our DFT code and VASP agreed within 0.05 eV on a centre and 1 point on a share nine times in ten, but another choice of orbitals often changes a share by 10 to 60% of itself, and typically moves a centre by 0.1 eV, or by 0.3 for an early metal's d and 0.7 for a metal's p."}, "notes": ["Our DFT code projects the states on free atoms' orbitals, made orthogonal by Löwdin's method, and our own script averages over energy, so counts and shares are approximate.", "A shell's centre is the mean energy of the middle 80% of its filled states, over all its element's atoms, and its marks are the means around their 10% and 90% points. Its count includes its share of the bonds, so a formally empty shell has one too.", "Energies are from the Fermi level, and states are counted down to −17 eV. A shell may have gaps between its marks, so its centre is a mean and needn't be a level. Weight in a distant band can pull a mark far out, and the centre too.", "Densities of states are of both spins, and are converged to about 5%, except beside narrow peaks and in dips. Those at the Fermi level are averaged over about 0.1 eV, so beside a steep edge they take in its tail.", "The rest of the states lies in shells that aren't named, such as most elements' outer s, or in no orbital, as between the atoms.", "These states are calculated without spin–orbit coupling, which would split Sb 5p and Te 5p."], "caution": "The crystal's structure or ground state is in some doubt; see the notes after the results.", "values": {"filled_shells": {"Sb 5s": {"electrons_per_atom": 1.8, "centre_eV": -9.51, "lower_mark_eV": -12.2, "upper_mark_eV": -4.0}, "Sb 5p": {"electrons_per_atom": 3.1, "centre_eV": -3.58, "lower_mark_eV": null, "upper_mark_eV": -1.3}, "Te 5s": {"electrons_per_atom": 1.9, "centre_eV": -11.83, "lower_mark_eV": -13.2, "upper_mark_eV": -7.3}, "Te 5p": {"electrons_per_atom": 4.2, "centre_eV": -3.39, "lower_mark_eV": -6.8, "upper_mark_eV": -1.3}}, "states_at_the_fermi_level_per_eV_per_atom": 0.049, "mean_states_per_eV_per_atom_in_ranges_from_the_fermi_level": {"−1.5 to 0 eV": 0.33, "−0.3 to 0 eV": 0.069, "0 to 0.3 eV": 0.17, "0 to 1.5 eV": 0.56}, "shares_at_the_fermi_level_percent": {"Sb 5p": 71, "Te 5p": 12, "Sb 5s": 10, "Te 5s": 3, "the rest": 4}, "states_at_the_fermi_level_per_eV_per_atom_of_its_element": {"Sb 5s": 0.006, "Sb 5p": 0.041, "Te 5s": 0.008, "Te 5p": 0.038}}, "structure": {"cell": {"a": 4.321, "c": 109.71}, "sites": [["Sb", "6c", 0, 0, 0.056], ["Sb", "6c", 0, 0, 0.1045], ["Sb", "6c", 0, 0, 0.1598], ["Sb", "6c", 0, 0, 0.2081], ["Sb", "6c", 0, 0, 0.2635], ["Sb", "6c", 0, 0, 0.3156], ["Sb", "6c", 0, 0, 0.4241], ["Sb", "6c", 0, 0, 0.4724], ["Te", "3a", 0, 0, 0], ["Te", "6c", 0, 0, 0.3665]], "relaxed_in": "r²SCAN+rVV10", "starting_structure": "a calculated one from the Materials Project"}, "ground_state": {"method": "r²SCAN+rVV10", "program": "our DFT code", "energy_above_hull_meV_per_atom": 2, "magnetic_order": "none"}, "notes_on_the_results": {"notes": ["Part of Sb 5p lies far down, among the s bands, which pull its lower mark down to −8.4 eV, so that isn't given as a value.", "Within 1.5 eV of the Fermi level the density of states, per eV and atom and averaged over about 0.1 eV, is highest (0.79) at +0.65 eV. Within 1.5 eV of the Fermi level it is lowest (0.049) at the Fermi level.", "The remaining notes are on the crystal's structure and ground state.", "The ground state's bands, in r²SCAN+rVV10, touch or overlap only slightly, and that functional can close a real gap."]}, "run_times": {"this_property": ["Our DFT code, r²SCAN+rVV10 single point with density of states (19 atoms, 10×10×10 k-mesh, 18×18×18 k-mesh for the density of states): 8.3 min on 16 vCPUs (AMD EPYC)."]}}